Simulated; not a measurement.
{"formula": "Al2BiSb", "space_group": "I-42d", "property": "infrared spectrum", "method": {"name": "r²SCAN+rVV10, from the harmonic vibrations at Γ and the Born charges, with the response to a field in r²SCAN", "program": "dft", "known_error": "In our tests of r²SCAN on 200 measured infrared and Raman lines of 41 crystals, half of the frequencies were within 1.6% and nine in ten within 7%, soft ones worst, but no intensity was compared with a measurement."}, "notes": ["By symmetry, the optical modes are A1 + 3B1, seen in Raman spectra alone; 3B2 + 6E, seen in both Raman and infrared spectra; and 2A2, seen in neither.", "Only a few kinds of bond are examined in naming a mode's motion, so it may also stretch others.", "The lines are at their harmonic, transverse frequencies. Stability away from Γ wasn't calculated. Intensities are areas, averaged over directions and for a mole of the formula as it's written. A relative one has the largest as 100, and is null where symmetry forbids the line. Brackets give the direction of the field that is absorbed. Only the main shares of the kinetic energy are given.", "The remaining notes are on the crystal's structure and ground state.", "The ground state's two gaps alone don't show whether spin–orbit coupling has inverted the bands.", "Without spin–orbit coupling, the gap in r²SCAN+rVV10 of a compound of Pb, Bi or Po can be far wider than the real one, as it is in PbTe and Bi₂Te₃.", "With spin–orbit coupling a gap in r²SCAN+rVV10 is usually too narrow, unless the bands are inverted, so it needn't be nearer the real one than the gap without."], "caution": "Some of these results are doubtful; see the notes after them.", "structure": {"cell": {"a": 6.247, "c": 12.489}, "sites": [["Al", "8d", 0.2591, 0.25, 0.125], ["Bi", "4a", 0, 0, 0], ["Sb", "4b", 0, 0, 0.5]], "relaxed_in": "r²SCAN+rVV10", "starting_structure": "a calculated one from the Alexandria database"}, "values": {"infrared_active_lines": 9, "strongest_line_cm-1": 306, "its_intensity_km_per_mol": 503, "total_intensity_km_per_mol": 859, "highest_polar_longitudinal_frequency_cm-1": 322, "lines": [{"frequency_cm-1": 52, "symmetry": "E (⊥ c)", "relative_intensity": 0, "raman_active": true, "kinetic_energy": "Bi 71%, Sb 16%"}, {"frequency_cm-1": 74, "symmetry": "B1", "relative_intensity": null, "raman_active": true, "kinetic_energy": "Bi 73%, Sb 18%"}, {"frequency_cm-1": 78, "symmetry": "B2 (∥ c)", "relative_intensity": 0, "raman_active": true, "kinetic_energy": "Sb 52%, Bi 36%"}, {"frequency_cm-1": 80, "symmetry": "E (⊥ c)", "relative_intensity": 0, "raman_active": true, "kinetic_energy": "Sb 60%, Bi 22%, Al 17%"}, {"frequency_cm-1": 121, "symmetry": "E (⊥ c)", "relative_intensity": 0, "raman_active": true, "kinetic_energy": "Sb 63%, Bi 35%"}, {"frequency_cm-1": 137, "symmetry": "B1", "relative_intensity": null, "raman_active": true, "kinetic_energy": "Sb 74%, Bi 24%"}, {"frequency_cm-1": 267, "symmetry": "E (⊥ c)", "relative_intensity": 4, "raman_active": true, "kinetic_energy": "Al 87%", "motion": "stretches Al–Bi"}, {"frequency_cm-1": 283, "symmetry": "B2 (∥ c)", "relative_intensity": 15, "raman_active": true, "kinetic_energy": "Al 91%", "motion": "stretches Al–Bi"}, {"frequency_cm-1": 285, "symmetry": "E (⊥ c)", "relative_intensity": 10, "raman_active": true, "kinetic_energy": "Al 83%", "motion": "stretches Al–Sb"}, {"frequency_cm-1": 289, "symmetry": "B1", "relative_intensity": null, "raman_active": true, "kinetic_energy": "Al 88%", "motion": "stretches Al–Sb and Al–Bi"}, {"frequency_cm-1": 289, "symmetry": "A2", "relative_intensity": null, "raman_active": false, "kinetic_energy": "Al 100%", "motion": "stretches Al–Bi"}, {"frequency_cm-1": 290, "symmetry": "A1", "relative_intensity": null, "raman_active": true, "kinetic_energy": "Al 100%", "motion": "stretches Al–Bi and Al–Sb"}, {"frequency_cm-1": 306, "symmetry": "E (⊥ c)", "relative_intensity": 100, "raman_active": true, "kinetic_energy": "Al 83%", "motion": "stretches Al–Sb"}, {"frequency_cm-1": 309, "symmetry": "B2 (∥ c)", "relative_intensity": 41, "raman_active": true, "kinetic_energy": "Al 83%, Sb 16%", "motion": "stretches Al–Sb"}, {"frequency_cm-1": 335, "symmetry": "A2", "relative_intensity": null, "raman_active": false, "kinetic_energy": "Al 100%", "motion": "stretches Al–Sb"}]}, "ground_state": {"method": "r²SCAN+rVV10", "program": "dft", "energy_above_hull_meV_per_atom": 14, "magnetic_order": "none"}, "notes_on_the_results": {"notes": ["The Born charges, as means over directions and each element's atoms, are 1.82 for Al, −1.52 for Bi and −2.12 for Sb.", "Spin–orbit coupling may invert the bands, and these values, which leave it out, could then be far off."]}, "run_times": {"this_property": ["r²SCAN+rVV10 finite-difference Γ-point phonons with their ground state (8 atoms, 5×5×5 k-mesh): 52 s on 16 vCPUs (AMD EPYC).", "r²SCAN DFPT permittivity and Born charges with their ground state (8 atoms, 5×5×5 k-mesh, 9×9×9 k-mesh for the density and further k-points of its own for the field's response): 66 s on 16 vCPUs (AMD EPYC).", "Together these used 31 vCPU-minutes."]}}